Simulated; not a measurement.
{"property": "hyperfine couplings of a paramagnetic defect, as ESR and ENDOR would see them", "host": "silicon", "formula": "Si", "defect": "N on a site of Si next to Sn on a site of Si", "symbol": "N_Si–Sn_Si", "charge": 0, "spin_S": "1/2", "method": "Every coupling is calculated by DFT, and not measured, in the plane-wave PAW program VASP 6.6.1 (a patched build), with the tensors as in Szász, Hornos, Marsman and Gali (Phys. Rev. B 88, 075202). Each is under its method's name: the screened hybrid HSE06; DD-PBE0, an unscreened hybrid with a share of 1/ε∞ = 0.089 of exact exchange (with ε∞ from HSE06 in our DFT code); the meta-GGA r²SCAN; or the GGA PBEsol. With less exact exchange a trapped carrier tends to spread further. The cell has 216 sites, on r²SCAN's lattice from our DFT code, with the Γ point alone, a cutoff of 400 eV and the PAW files N, Si_GW and Sn_d_GW. The starting structure and the spin came from an earlier search over sites, shapes and spins, in r²SCAN and HSE06 in our DFT code. HSE06 relaxed it at that spin, aiming at forces under 0.05 eV/Å. Each method was then made self-consistent at that one structure and spin, from HSE06's orbitals. To show the one k-point's error, which is probably smaller in the hybrids, PBEsol was also run on a 2×2×2 Monkhorst–Pack mesh. The contact term includes VASP's perturbative term for the core's polarisation at N, which VASP finds with a GGA's potential in every method. It leaves out the frozen core's polarisation at Si and Sn. The calculation is scalar-relativistic, with no spin–orbit coupling, and so has no g shift and no orbital term. It has no vibrations either. Nuclear spins, moments and abundances are from EasySpin's table, after Stone (IAEA INDC(NDS)-0658 and 0650).", "lab_check": "For nuclei other than transition-metal guests' own, the method passed its check against 73 measured couplings of 45 centres: HSE06's median error in a coupling's size was 7%, with 65 within 30%. DD-PBE0's was 7%, r²SCAN's 10% and PBEsol's 19%. HSE06's median error in 16 measured quadrupole couplings' sizes was 8%, and 58 of 71 centres had the point group of their source's model. Signs weren't checked, and many of the measured values were read from abstracts or from others' tables. Another 8 measured centres have no finished calculation.", "known_error": "In tests in HSE06 on a few centres, the largest coupling of the atom with the most spin changed by up to 7% in a cell twice as large (5 centres, in SiC, AlN, Si₃N₄ and HfO₂), by up to 3% with a higher cutoff and finer grids (9 centres), and by under 1% when relaxed further (10). In the first two of those tests, weaker couplings changed by up to 11% and 6%. All of those were at the Γ point. For five more centres in smaller cells of InGaZnO₄, In₂O₃ and ZnO, three of them at a mean-value point, the higher cutoff and finer grids changed none by over 4%. In narrower gaps the spin reaches further, and the errors are larger: for Se⁺ in Si, in PBEsol, 512 sites on a mesh changed the nearest Si's coupling by about 20%, and a weaker one by over a factor of two. Each PAW file was tested on a few small radicals or free ions, against all-electron X2C in PySCF in the same functional, with the coupling's operator by our own code. Each isotope below has VASP's error in a for the worst test with s-like spin, and for the worst with pure p or d spin, whose a comes from polarisation alone, where there was such a test. Those errors are percentages of the all-electron HSE06 value, and a positive one lies on the side away from zero. With p or d spin, much of r²SCAN's and PBEsol's difference from HSE06 in a is this error in the core's treatment, so b and the atoms' spins compare the functionals more fairly. The field gradients weren't tested in that way. Quadrupole couplings of B, Zn, Ga, Ge and In may be somewhat off. Searching 61 defects again, with three times the random moves, found a lower state at 7 of their 183 stable charges (4%).", "definitions": "Couplings are for H = S·A·I, with the state's whole spin S, and include the sign of the isotope's magnetic moment. The isotropic part a is the contact term. The axial part b is half of the dipolar principal value of largest size, so an axial tensor has a + 2b along its axis and a − b across it. At g = 2, 28.0 MHz splits a line by 1 mT. Vzz is the electric field gradient's principal value of largest size, and η is |Vxx − Vyy|/|Vzz|. In the methods other than HSE06, b and Vzz are from the principal values whose axes lie nearest to HSE06's. An atom's spin is the net spin, in electrons, of all the space that is nearer to it than to any other atom, so a vacancy's is shared among its neighbours. The parts by angular momentum are those within its PAW sphere, which misses much of a diffuse orbital and can take in some of a neighbour's. Places are in Å from the defect's middle. They and the axes are in the Cartesian frame of the primitive cell below. A small v is a vacancy.", "structure_in_HSE06": {"in_words": "One N lies 0.55 Å from a 4-fold site of Si, with 3 Si at 1.86 to 1.87 Å. One Sn lies on a 4-fold site of Si, with 3 Si at 2.54 Å and 1 N at 2.84 Å. Those two atoms are 2.84 Å apart.", "atoms_as_element_x_y_z_spin": ["N -0.82 0.82 0.82 0.12", "Sn 0.82 -0.82 -0.82 0.36", "Si 0.53 1.73 1.73 0.03", "Si -1.73 -0.53 1.72 0.03", "Si -1.73 1.73 -0.53 0.03", "Si -0.59 -2.32 -2.32 0.04", "Si 2.32 -2.32 0.59 0.04", "Si 2.31 0.59 -2.31 0.04"]}, "spin_on_all_atoms_by_element": {"HSE06": {"N": 0.12, "Si": 0.52, "Sn": 0.36}, "DD-PBE0": {"N": 0.12, "Si": 0.57, "Sn": 0.31}, "r²SCAN": {"N": 0.12, "Si": 0.54, "Sn": 0.34}, "PBEsol": {"N": 0.1, "Si": 0.63, "Sn": 0.27}, "PBEsol on the mesh": {"N": 0.12, "Si": 0.6, "Sn": 0.29}}, "isotopes": {"¹¹⁹Sn": {"I": "1/2", "γ/2π_MHz/T": -15.966, "natural_abundance_percent": 8.59, "tests_on_radicals": {"with s-like spin": {"all_electron_a_in_HSE06_MHz": -4108, "VASP's_error_percent": {"HSE06": -2, "r²SCAN": -3, "PBEsol": 4}}, "with pure p spin": {"all_electron_a_in_HSE06_MHz": -1134, "VASP's_error_percent": {"HSE06": -9, "r²SCAN": -22, "PBEsol": 8}}, "VASP's_error_in_b_in_HSE06_percent": 0}}, "¹⁴N": {"I": "1", "γ/2π_MHz/T": 3.078, "Q_barn": 0.02044, "natural_abundance_percent": 99.632, "tests_on_radicals": {"with s-like spin": {"all_electron_a_in_HSE06_MHz": 127, "VASP's_error_percent": {"HSE06": 2, "r²SCAN": 13, "PBEsol": 5}}, "with pure p spin": {"all_electron_a_in_HSE06_MHz": 26.2, "VASP's_error_percent": {"HSE06": 6, "r²SCAN": 67, "PBEsol": 22}}, "VASP's_error_in_b_in_HSE06_percent": 3}}, "²⁹Si": {"I": "1/2", "γ/2π_MHz/T": -8.465, "natural_abundance_percent": 4.6832, "tests_on_radicals": {"with s-like spin": {"all_electron_a_in_HSE06_MHz": -416, "VASP's_error_percent": {"HSE06": 1, "r²SCAN": -5, "PBEsol": 2}}, "with pure p spin": {"all_electron_a_in_HSE06_MHz": -145, "VASP's_error_percent": {"HSE06": 3, "r²SCAN": -15, "PBEsol": 8}}, "VASP's_error_in_b_in_HSE06_percent": -1}}}, "about_the_shells": "No symmetry was imposed on the runs. The approximate point group has those of the crystal's operations that keep the nearby atoms within 0.07 Å (0.2 Å in a flexible network, if its bonds match), and the main spins and their couplings within 15%, in HSE06 or on a mesh if one was run. Spins and tensors are averaged over it, since the supercell and its k-point often have less symmetry than the defect. Where they split like nuclei by more than that, the group found is too low. A shell is the nuclei of one element that lie about as far from the defect's middle and whose principal values match within about 5% of the largest, by symmetry or by chance. Its values are their mean, and its place, neighbours and axis are those of one of them. Only the defect's own atoms, those with the most spin and the most strongly coupled are given, and none that lies nearly as close to the defect's image in the next cell. The values are for one frozen structure, whose spin can be gathered on fewer atoms than ESR finds. A real centre that hops or tunnels between like distortions shows their average, and one on another of the host's sites may differ.", "approximate_point_group": "C3v", "shells": [{"nucleus": "¹¹⁹Sn", "count": 1, "role": "the defect's own and the one with the most spin in HSE06", "place_Å": "0.82 -0.82 -0.82", "neighbours": "3 Si at 2.54 Å and 1 N at 2.84 Å", "spin_on_each_atom": {"HSE06": 0.358, "DD-PBE0": 0.312, "r²SCAN": 0.342, "PBEsol": 0.265, "PBEsol on the mesh": 0.287}, "spin_in_its_sphere_in_HSE06": {"s": 0.057, "p": 0.182, "d": -0.002, "f": 0.001}, "isotropic_a_MHz": {"HSE06": -2341, "DD-PBE0": -1891, "r²SCAN": -2212, "PBEsol": -1498, "PBEsol on the mesh": -1835}, "axial_b_MHz": {"HSE06": -306, "DD-PBE0": -274, "r²SCAN": -291, "PBEsol": -237, "PBEsol on the mesh": -255}, "principal_values_in_HSE06_MHz": [-2954, -2035, -2035], "axis_of_b_in_HSE06": "0.58 -0.58 -0.58"}, {"nucleus": "¹⁴N", "count": 1, "role": "the defect's own", "place_Å": "-0.82 0.82 0.82", "from_the_nearest_atom_with_the_most_spin_Å": 2.84, "neighbours": "3 Si at 1.86 to 1.87 Å", "spin_on_each_atom": {"HSE06": 0.122, "DD-PBE0": 0.115, "r²SCAN": 0.118, "PBEsol": 0.105, "PBEsol on the mesh": 0.117}, "spin_in_its_sphere_in_HSE06": {"s": 0.026, "p": 0.053}, "isotropic_a_MHz": {"HSE06": 83.1, "DD-PBE0": 82.6, "r²SCAN": 84.0, "PBEsol": 78.9, "PBEsol on the mesh": 72.1}, "core's_part_of_a_in_HSE06_MHz": -2.22, "axial_b_MHz": {"HSE06": 3.78, "DD-PBE0": 3.38, "r²SCAN": 3.68, "PBEsol": 2.76, "PBEsol on the mesh": 3.64}, "principal_values_in_HSE06_MHz": [90.7, 79.4, 79.4], "axis_of_b_in_HSE06": "0.58 -0.58 -0.58", "quadrupole_coupling_eQVzz/h_MHz": {"HSE06": -2.48, "DD-PBE0": -2.29, "r²SCAN": -2.35, "PBEsol": -2.02, "PBEsol on the mesh": -2.13}, "η_in_HSE06": 0.0}, {"nucleus": "²⁹Si", "count": 3, "place_Å": "0.87 -3.61 -3.61", "from_the_nearest_atom_with_the_most_spin_Å": 3.94, "neighbours": "4 Si at 2.34 to 2.36 Å", "spin_on_each_atom": {"HSE06": 0.026, "DD-PBE0": 0.025, "r²SCAN": 0.024, "PBEsol": 0.024, "PBEsol on the mesh": 0.025}, "spin_in_its_sphere_in_HSE06": {"s": 0.002, "p": 0.005, "d": 0.002}, "isotropic_a_MHz": {"HSE06": -20.7, "DD-PBE0": -18.1, "r²SCAN": -19.9, "PBEsol": -15.5, "PBEsol on the mesh": -13.9}, "axial_b_MHz": {"HSE06": -2.34, "DD-PBE0": -2.18, "r²SCAN": -2.28, "PBEsol": -1.99, "PBEsol on the mesh": -2.14}, "principal_values_in_HSE06_MHz": [-25.4, -19.0, -17.7], "axis_of_b_in_HSE06": "0.73 -0.48 -0.48"}, {"nucleus": "²⁹Si", "count": 3, "place_Å": "-0.50 -4.96 -4.96", "from_the_nearest_atom_with_the_most_spin_Å": 6.0, "neighbours": "4 Si at 2.35 to 2.36 Å", "spin_on_each_atom": {"HSE06": 0.016, "DD-PBE0": 0.016, "r²SCAN": 0.017, "PBEsol": 0.015, "PBEsol on the mesh": 0.017}, "spin_in_its_sphere_in_HSE06": {"s": 0.002, "p": 0.004}, "isotropic_a_MHz": {"HSE06": -19.5, "DD-PBE0": -19.2, "r²SCAN": -20.0, "PBEsol": -19.2, "PBEsol on the mesh": -19.3}, "axial_b_MHz": {"HSE06": -1.58, "DD-PBE0": -1.5, "r²SCAN": -1.6, "PBEsol": -1.37, "PBEsol on the mesh": -1.6}, "principal_values_in_HSE06_MHz": [-22.6, -18.2, -17.6], "axis_of_b_in_HSE06": "0.67 0.52 0.52"}, {"nucleus": "²⁹Si", "count": 3, "caution": "Some of these results are doubtful; see the notes after them.", "place_Å": "0.85 4.57 4.57", "from_the_nearest_atom_with_the_most_spin_Å": 7.63, "neighbours": "4 Si at 2.35 to 2.37 Å", "spin_on_each_atom": {"HSE06": 0.005, "DD-PBE0": 0.006, "r²SCAN": 0.006, "PBEsol": 0.007, "PBEsol on the mesh": 0.005}, "spin_in_its_sphere_in_HSE06": {"s": 0.001, "p": 0.001}, "isotropic_a_MHz": {"HSE06": -8.96, "DD-PBE0": -10.9, "r²SCAN": -10.7, "PBEsol": -12.9, "PBEsol on the mesh": -7.1}, "axial_b_MHz": {"HSE06": -0.42, "DD-PBE0": -0.48, "r²SCAN": -0.5, "PBEsol": -0.5, "PBEsol on the mesh": -0.48}, "principal_values_in_HSE06_MHz": [-9.8, -8.63, -8.45], "axis_of_b_in_HSE06": "0.83 0.40 0.40", "notes_on_the_results": {"caution": ["Between the one k-point and the mesh, PBEsol differs by over a third in this shell's largest hyperfine coupling, so every method is rough there."]}}, {"nucleus": "²⁹Si", "count": 3, "place_Å": "2.32 -2.32 0.59", "from_the_nearest_atom_with_the_most_spin_Å": 2.54, "neighbours": "3 Si at 2.33 to 2.34 Å and 1 Sn at 2.54 Å", "spin_on_each_atom": {"HSE06": 0.042, "DD-PBE0": 0.041, "r²SCAN": 0.039, "PBEsol": 0.037, "PBEsol on the mesh": 0.042}, "spin_in_its_sphere_in_HSE06": {"p": 0.007, "d": 0.003}, "isotropic_a_MHz": {"HSE06": -3.16, "DD-PBE0": -2.02, "r²SCAN": -3.8, "PBEsol": -1.15, "PBEsol on the mesh": -1.69}, "axial_b_MHz": {"HSE06": -3.06, "DD-PBE0": -2.99, "r²SCAN": -2.94, "PBEsol": -2.7, "PBEsol on the mesh": -3.24}, "principal_values_in_HSE06_MHz": [-9.29, -0.62, 0.43], "axis_of_b_in_HSE06": "0.62 -0.62 0.48"}, {"nucleus": "²⁹Si", "count": 3, "place_Å": "0.86 -6.32 -6.32", "from_the_nearest_atom_with_the_most_spin_Å": 7.78, "neighbours": "4 Si at 2.35 to 2.36 Å", "spin_on_each_atom": {"HSE06": 0.007, "DD-PBE0": 0.007, "r²SCAN": 0.007, "PBEsol": 0.007, "PBEsol on the mesh": 0.008}, "spin_in_its_sphere_in_HSE06": {"s": 0.001, "p": 0.001}, "isotropic_a_MHz": {"HSE06": -7.15, "DD-PBE0": -7.02, "r²SCAN": -7.66, "PBEsol": -6.65, "PBEsol on the mesh": -6.13}, "axial_b_MHz": {"HSE06": -0.6, "DD-PBE0": -0.6, "r²SCAN": -0.66, "PBEsol": -0.61, "PBEsol on the mesh": -0.71}, "principal_values_in_HSE06_MHz": [-8.35, -6.75, -6.35], "axis_of_b_in_HSE06": "0.75 -0.47 -0.47"}, {"nucleus": "²⁹Si", "count": 3, "place_Å": "-1.73 -0.53 1.72", "from_the_nearest_atom_with_the_most_spin_Å": 3.61, "neighbours": "1 N at 1.87 Å and 3 Si at 2.36 to 2.43 Å", "spin_on_each_atom": {"HSE06": 0.029, "DD-PBE0": 0.032, "r²SCAN": 0.03, "PBEsol": 0.034, "PBEsol on the mesh": 0.03}, "spin_in_its_sphere_in_HSE06": {"p": 0.004, "d": 0.001}, "isotropic_a_MHz": {"HSE06": 4.84, "DD-PBE0": 3.84, "r²SCAN": 2.35, "PBEsol": 2.28, "PBEsol on the mesh": 2.17}, "axial_b_MHz": {"HSE06": -1.71, "DD-PBE0": -1.97, "r²SCAN": -1.88, "PBEsol": -2.04, "PBEsol on the mesh": -1.82}, "principal_values_in_HSE06_MHz": [6.92, 6.18, 1.43], "axis_of_b_in_HSE06": "0.43 0.80 -0.43"}], "agreement_between_methods": {"about": "Each is against HSE06. The overlap is 1 − Σ|s − s′|/Σ(|s| + |s′|) over all atoms, and is 1 where their spins are the same. The counts and the mean are over the shells above that have a principal value of 5 MHz or more in HSE06, and the mean is of the changes' sizes, in the principal value whose axis lies nearest to that of HSE06's largest.", "DD-PBE0": {"overlap_of_the_atoms'_spins": 0.94, "shells_with_the_same_sign_of_a": "8 of 8", "same_strongest_shell": true, "mean_change_in_the_largest_principal_value_percent": 10}, "r²SCAN": {"overlap_of_the_atoms'_spins": 0.96, "shells_with_the_same_sign_of_a": "8 of 8", "same_strongest_shell": true, "mean_change_in_the_largest_principal_value_percent": 10}, "PBEsol": {"overlap_of_the_atoms'_spins": 0.87, "shells_with_the_same_sign_of_a": "8 of 8", "same_strongest_shell": true, "mean_change_in_the_largest_principal_value_percent": 22}}, "host_crystal": {"space_group": "Fd-3m", "primitive_cell_Å": ["0.0000 2.7221 -2.7221", "-2.7221 -2.7221 0.0000", "0.0000 2.7221 2.7221"], "supercell_matrix": [[-3, -6, -3], [-3, 0, 3], [-3, 0, -3]], "nearest_image_Å": 16.3}, "run_times": ["a rough start in PBEsol or PBEsol+U, an HSE06 relaxation, and the couplings in HSE06 and then in the three other methods, and in PBEsol on a mesh, in VASP (216 atoms): 8,457 s on 32 vCPUs (Intel Xeon)."]}